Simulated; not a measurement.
{"formula": "Tl3InO6", "space_group": "R-3", "property": "spin–orbit splittings at the band edges", "method": {"name": "r²SCAN with spin–orbit coupling", "program": "dft", "known_error": "In our tests on 11 semiconductors with no atom heavier than tellurium, r²SCAN's split-off energies were typically 5% under the measured ones (in Carrier and Wei, arXiv:cond-mat/0403409), while its gaps are usually too narrow, and its spin splittings have had only one test against measurement (Sakano et al., arXiv:1205.3005)."}, "notes": ["The bands, and so the gap, were made self-consistent with spin–orbit coupling, with no atom moved.", "The crystal has an inversion, which with time reversal keeps every level twofold, so no band's spins are split.", "Coordinates of k are in the reciprocal axes of the conventional cell.", "The remaining notes are on the crystal's structure and ground state.", "The gap of an oxide of Zn, Cd, In or tetravalent Sn in r²SCAN is often half the real one."], "values": {"r²SCAN_gap_without_the_coupling_eV": 0.09, "r²SCAN_gap_with_the_coupling_eV": 0.09, "valence_top_at": "zone-boundary point k = (0.5, 0.5, 0)", "conduction_bottom_at": "Γ", "valence_spin_splitting_meV": 0, "valence_spin_splitting_coefficient_α_eV_Å": 0, "conduction_spin_splitting_meV": 0, "conduction_spin_splitting_coefficient_α_eV_Å": 0}, "structure": {"cell": {"a": 9.406, "c": 11.318}, "sites": [["Tl", "18f", 0.0405, 0.2661, 0.2114], ["In", "3a", 0, 0, 0], ["In", "3b", 0, 0, 0.5], ["O", "18f", 0.0259, 0.1864, 0.8768], ["O", "18f", 0.0254, 0.2114, 0.4037]], "relaxed_in": "r²SCAN", "starting_structure": "a calculated one from the Alexandria database"}, "ground_state": {"method": "r²SCAN", "program": "dft", "energy_above_hull_meV_per_atom": 19, "magnetic_order": "none"}, "notes_on_the_results": {"notes": ["Without the coupling, neither edge is a threefold level that lies clear of the other bands, so no split-off energy is given."]}, "run_times": {"this_property": ["r²SCAN+SOC single point with band energies (20 atoms, 108 k-points, with a search for the band edges over many further k-points): 12 s on 16 vCPUs (AMD EPYC)."]}}